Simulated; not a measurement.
{"formula": "K5NaCe2(SO4)6", "space_group": "C2/m", "property": "orbital make-up of the electronic states", "method": {"name": "r²SCAN+U (U = 1 eV on Ce), with Löwdin's projections of the states", "program": "dft", "known_error": "We haven't tested it with a U on an f shell, and without a U another choice of orbitals often changes a share by 10 to 60% of itself, and typically moves a centre by 0.1 eV, or by 0.3 for an early metal's d and 0.7 for a metal's p."}, "notes": ["The DFT code projects the states on free atoms' orbitals, made orthogonal by Löwdin's method, and our own script averages over energy, so counts and shares are approximate.", "A shell's centre is the mean energy of the middle 80% of its filled states, over all its element's atoms, and its marks are the means around their 10% and 90% points. Its count includes its share of the bonds, so a formally empty shell has one too.", "What a shell has below the lowest energy that is counted, as in the 2s bands of N, O and F, is left out, so its count can be short.", "Energies are from the valence-band top, and states are counted down to −12 eV, or −17 for K 3p. A shell may have gaps between its marks, so its centre is a mean and needn't be a level. Weight in a distant band can pull a mark far out, and the centre too.", "The U lowers the filled states of the shell that it acts on and raises the empty ones, so these figures depend on its size.", "The shares of the highest filled and the lowest empty state are means over any states that are degenerate with them. Those within 0.3 eV can differ, since a flatter band nearby can outweigh that state.", "Most metals' empty p shells aren't projected on, so their neighbours' counts and shares take in part of that weight.", "The d shell of Ce is wide enough to take in part of the neighbours' states, so its weight in the filled states can be too high.", "These states are calculated without spin–orbit coupling, which would split Ce 4f.", "The remaining notes are on the crystal's structure and ground state.", "In our tests on UO₂, CeO₂ and CeF₃, the gap in r²SCAN+U was about 1 to 3 eV too narrow (against the measured gaps in Chen and Kaltsoyannis, J. Phys. Chem. C 126, 11426, 2022; Lukens et al., Chemical Science, 2023; and Itoh et al., Journal of Luminescence, 2009).", "r²SCAN+U can choose the wrong magnetic order, or give one to a crystal that really has none."], "caution": "The crystal's structure or ground state is in some doubt; see the notes after the results.", "values": {"filled_shells": {"K 3p": {"electrons_per_atom": 6.0, "centre_eV": -13.0, "lower_mark_eV": -13.1, "upper_mark_eV": -12.9}, "Ce 5d": {"electrons_per_atom": 1.1, "centre_eV": -5.64, "lower_mark_eV": -9.0, "upper_mark_eV": -2.8}, "Ce 4f": {"electrons_per_atom": 1.2, "centre_eV": -0.2, "lower_mark_eV": -3.1, "upper_mark_eV": 0.0}, "S 3p": {"electrons_per_atom": 1.2, "centre_eV": -7.98, "lower_mark_eV": -8.3, "upper_mark_eV": -6.6}, "O 2p": {"electrons_per_atom": 4.9, "centre_eV": -4.68, "lower_mark_eV": -8.4, "upper_mark_eV": -2.4}}, "shares_within_0.3_eV_of_the_valence_band_top_percent": {"Ce 4f": 98, "O 2p": 1}, "shares_within_0.3_eV_of_the_conduction_band_bottom_percent": {"Ce 4f": 98, "O 2p": 1}, "shares_of_the_highest_filled_state_percent": {"Ce 4f": 98, "O 2p": 1}, "shares_of_the_lowest_empty_state_percent": {"Ce 4f": 99, "O 2p": 1}, "other_spins_edge_below_the_valence_band_top_eV": 2.09, "other_spins_edge_above_the_conduction_band_bottom_eV": 0.89, "top_and_bottom_have_opposite_spins": false}, "structure": {"cell": {"a": 9.212, "b": 16.353, "c": 7.726, "beta": 110.73}, "sites": [["K", "2a", 0, 0, 0], ["K", "8j", 0.2235, 0.3441, 0.6189], ["Na", "2c", 0, 0, 0.5], ["Ce", "4g", 0, 0.3571, 0], ["S", "4i", 0.4032, 0, 0.6928], ["S", "8j", 0.1256, 0.1649, 0.8167], ["O", "4i", 0.2687, 0, 0.5214], ["O", "4i", 0.3569, 0, 0.8599], ["O", "8j", -0.0011, 0.4253, 0.7061], ["O", "8j", 0.0174, 0.1, 0.7208], ["O", "8j", 0.0357, 0.2412, 0.8095], ["O", "8j", 0.2143, 0.1407, 0.011], ["O", "8j", 0.2435, 0.1805, 0.7291]], "relaxed_in": "r²SCAN+U (U = 1 eV on Ce)", "starting_structure": "a measured one from the Crystallography Open Database"}, "ground_state": {"method": "r²SCAN+U", "program": "dft", "energy_above_hull_meV_per_atom": 0, "magnetic_order": "ferromagnetic", "kind_of_order_is_decided_in_this_method": false}, "notes_on_the_results": {"notes": ["The highest energy at which K 3p holds most of the states is −12.85 eV, and the next band begins 1.80 eV above that.", "The remaining notes are on the crystal's structure and ground state.", "The magnetic order is undecided, since the lowest states are too close to rank with confidence.", "An order of the f orbitals shifts atoms by up to 0.01 Å, which is averaged out in the structure that is given.", "The electrons with a U may settle in several states, and this is the lowest that a search found in this cell."]}, "run_times": {"this_property": ["r²SCAN+U single point with density of states (38 atoms, 4×4×4 k-mesh, 8×8×8 k-mesh for the density of states, spin-polarised): 9.7 min on 16 vCPUs (AMD EPYC)."]}}